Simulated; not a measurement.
{"material": "amorphous Sn₅₆Zn₂₃Si₂₁ oxide", "family": "amorphous oxide semiconductors", "design": {"base": "Sn", "second": "Zn", "second_percent": 23, "third": "Si", "third_percent": 21, "fourth": null, "fourth_percent": 0}, "nominal_atomic_percent": {"O": 63.9, "Si": 7.58, "Sn": 20.22, "Zn": 8.3}, "method": "One cell of this glass, which learned potentials quenched from the melt and DFT then relaxed. One cell's values scatter about the glass's. Springs kept the hot anions from pairing. So fast a quench leaves more disorder than a real glass has, and the composition may really crystallise or unmix. VASP then calculated the cells in r²SCAN+rVV10 at one k-point, without spin. A cell counts as relaxed if no force is over 0.15 eV/Å. A learned potential proposes how the ions follow a strain or a field, and directions in which it slides are pinned. That can leave one cell's modulus a fifth too high. The moduli are Voigt's averages, an upper bound. Neighbours are counted within 1.32 times the cation's usual distance to its three nearest anions, and their means are over the cations. The mean bond length averages each kind of bond's median. The formation energy is from the elements' crystals and molecules, whose runs had their own cutoff and k-meshes, with no correction. The electrons' responses are plain r²SCAN's. The spectrum is of independent electrons on a finer mesh, with the empty bands raised by HSE06's shift. Tauc's line is fitted where α is 30,000 to 200,000 per cm, and no gap is given where it ends well below the cells' lowest transitions. The index is at 633 nm, from ε∞ in a finite field, with that spectrum's dispersion.", "check_against_measurements": {"summary": "Against measurements on dense films and bulk glasses of oxides and oxynitrides, this method's mean error, and its root-mean-square error in a change, were: density 1% low and 5% (45 cases); Young's modulus 18% low and 21% (29 cases); index 1% high and 3% (34 cases); dielectric constant κ 3% low and 37% (76 cases); Tauc gap 13% low and 23% (31 cases, and 1 with no value). Over amorphous materials of all sorts, they were 1% high and 2% for 50 bond lengths, and 1% high and 13% for 53 coordination numbers. No formation energy or thermal conductivity was compared.", "properties": {"density": {"bar": "met", "least_change_taken_as_resolved": "12%"}, "Young's modulus": {"bar": "missed, with an error in a change of 21% (23% among films), against a bar of 11% and 64% for predicting no change", "least_change_taken_as_resolved": "26%"}, "refractive index": {"bar": "missed, with an error in a change of 4.1% among films, against a bar of 3.5% and 19% for predicting no change", "least_change_taken_as_resolved": "7%"}, "dielectric constant κ": {"bar": "missed, with an error in a change of 37% (45% among films), against a bar of 15% and 90% for predicting no change", "least_change_taken_as_resolved": "57%"}, "mean bond length": {"bar": "missed, with an error in a change of 2.7% among films, against a bar of 2% and 22% for predicting no change", "least_change_taken_as_resolved": "4%"}, "mean coordination number": {"bar": "missed, with an error in a change of 13% (15% among films), against a bar of 10% and 69% for predicting no change", "least_change_taken_as_resolved": "17%"}}}, "atoms_in_the_cell": {"O": 62, "Si": 7, "Sn": 20, "Zn": 8}, "density_g_per_cm3": 5.692, "youngs_modulus_gpa": 115.182, "mean_coordination": 5.143, "mean_bond_length_angstrom": 1.98, "formation_energy_ev_per_atom": -1.978, "bulk_modulus_gpa": 97.717, "shear_modulus_gpa": 44.18, "failures": [], "structure_from_the_learned_potential": {"cubic_cell_side_angstrom": 10.61, "positions_angstrom": {"O": [[7.247, 4.877, 8.702], [1.816, 9.128, 5.467], [8.462, 1.955, 8.895], [2.978, 5.517, 1.975], [7.32, 0.781, 5.808], [8.378, 9.579, 8.836], [7.093, 7.377, 2.866], [6.265, 10.497, 10.526], [8.521, 5.828, 4.971], [0.186, 3.377, 10.066], [7.114, 1.766, 1.618], [6.015, 10.046, 7.68], [7.666, 7.911, 0.043], [1.915, 7.754, 3.241], [0.701, 6.71, 5.722], [3.504, 0.616, 10.266], [10.166, 7.785, 0.879], [8.98, 10.255, 1.105], [9.429, 5.88, 9.661], [0.278, 3.908, 4.354], [8.43, 2.518, 4.056], [4.548, 1.198, 1.993], [2.306, 6.289, 10.204], [2.884, 1.864, 8.483], [4.589, 2.772, 6.406], [2.9, 5.284, 4.854], [2.072, 8.759, 0.559], [9.849, 8.335, 3.562], [9.679, 9.339, 6.231], [9.513, 2.027, 1.135], [4.304, 8.624, 10.033], [8.295, 4.814, 1.92], [5.458, 3.807, 1.512], [0.555, 8.158, 8.584], [3.342, 3.245, 10.601], [3.288, 7.112, 7.443], [4.679, 7.659, 4.963], [7.515, 9.965, 3.196], [5.669, 2.493, 3.844], [2.429, 9.884, 8.372], [5.341, 5.408, 6.488], [8.718, 7.009, 7.56], [2.129, 1.23, 5.237], [7.164, 3.358, 6.269], [5.908, 7.33, 8.166], [4.769, 10.538, 4.785], [10.396, 0.533, 3.695], [7.294, 8.343, 5.467], [4.882, 8.838, 2.243], [1.302, 2.692, 1.894], [5.418, 6.296, 0.532], [3.229, 3.106, 3.688], [1.21, 3.474, 7.155], [9.56, 2.004, 6.287], [9.532, 4.466, 7.425], [4.462, 5.055, 8.738], [5.457, 2.327, 9.132], [0.351, 5.422, 2.015], [5.899, 5.291, 3.875], [1.066, 0.925, 10.502], [0.593, 0.848, 8.069], [2.407, 10.467, 2.652]], "Si": [[1.901, 0.644, 9.103], [4.726, 6.356, 7.733], [8.652, 5.51, 8.26], [8.087, 2.216, 5.639], [0.453, 2.24, 0.626], [3.97, 2.088, 9.71], [5.711, 2.357, 2.214]], "Sn": [[9.455, 7.482, 5.449], [2.495, 8.06, 9.211], [8.48, 8.474, 1.946], [2.698, 7.289, 5.183], [1.465, 6.995, 1.415], [0.943, 9.504, 3.692], [7.964, 0.864, 10.416], [8.675, 0.981, 2.735], [9.45, 7.926, 9.55], [3.505, 1.106, 3.77], [10.235, 2.665, 8.143], [5.85, 8.97, 3.937], [3.762, 9.856, 1.08], [3.916, 5.091, 0.201], [6.193, 8.839, 9.451], [6.495, 5.6, 1.994], [7.826, 9.752, 6.872], [4.639, 4.092, 4.754], [5.936, 3.741, 7.804], [1.746, 4.291, 3.016]], "Zn": [[9.713, 4.773, 0.593], [5.347, 0.778, 6.419], [2.65, 2.421, 6.649], [6.631, 6.437, 5.281], [9.103, 4.519, 3.653], [0.797, 9.653, 7.111], [0.518, 4.888, 6.155], [0.373, 2.002, 4.904]]}}, "structure_relaxed_by_dft": {"cubic_cell_side_angstrom": 10.603, "positions_angstrom": {"O": [[7.248, 4.864, 8.715], [1.815, 9.126, 5.466], [8.442, 1.99, 8.895], [2.981, 5.518, 1.973], [7.31, 0.783, 5.815], [8.404, 9.609, 8.835], [7.091, 7.377, 2.851], [6.242, 10.468, 10.53], [8.504, 5.831, 4.969], [0.196, 3.364, 10.062], [7.108, 1.768, 1.595], [6.009, 10.032, 7.689], [7.654, 7.908, 0.033], [1.908, 7.743, 3.239], [0.693, 6.71, 5.713], [3.489, 0.607, 10.265], [10.161, 7.79, 0.882], [8.977, 10.26, 1.084], [9.426, 5.88, 9.665], [0.28, 3.902, 4.354], [8.425, 2.521, 4.052], [4.548, 1.198, 1.983], [2.297, 6.273, 10.189], [2.893, 1.856, 8.477], [4.598, 2.762, 6.413], [2.897, 5.279, 4.845], [2.063, 8.748, 0.562], [9.836, 8.336, 3.557], [9.673, 9.343, 6.221], [9.532, 2.053, 1.174], [4.288, 8.603, 10.035], [8.29, 4.807, 1.912], [5.455, 3.813, 1.501], [0.55, 8.163, 8.584], [3.339, 3.24, 10.596], [3.276, 7.098, 7.427], [4.674, 7.663, 4.971], [7.501, 9.969, 3.176], [5.677, 2.501, 3.837], [2.436, 9.868, 8.364], [5.334, 5.388, 6.475], [8.711, 7.017, 7.564], [2.128, 1.216, 5.232], [7.166, 3.362, 6.27], [5.897, 7.318, 8.142], [4.772, 10.541, 4.768], [10.381, 0.532, 3.688], [7.285, 8.354, 5.463], [4.861, 8.812, 2.249], [1.352, 2.688, 1.893], [5.418, 6.3, 0.514], [3.234, 3.103, 3.696], [1.223, 3.483, 7.163], [9.557, 1.996, 6.291], [9.529, 4.466, 7.423], [4.467, 5.044, 8.732], [5.47, 2.308, 9.142], [0.35, 5.408, 2.009], [5.876, 5.302, 3.855], [1.057, 0.906, 10.502], [0.598, 0.852, 8.071], [2.403, 10.452, 2.648]], "Si": [[1.911, 0.635, 9.107], [4.715, 6.34, 7.714], [8.648, 5.512, 8.261], [8.083, 2.216, 5.636], [0.472, 2.231, 0.642], [3.971, 2.078, 9.71], [5.707, 2.361, 2.204]], "Sn": [[9.441, 7.484, 5.442], [2.487, 8.044, 9.2], [8.477, 8.48, 1.936], [2.693, 7.282, 5.174], [1.46, 6.985, 1.413], [0.941, 9.501, 3.694], [7.933, 0.854, 10.385], [8.667, 0.99, 2.724], [9.44, 7.926, 9.544], [3.497, 1.107, 3.759], [10.24, 2.67, 8.143], [5.846, 8.968, 3.932], [3.753, 9.843, 1.086], [3.913, 5.089, 0.2], [6.169, 8.811, 9.447], [6.495, 5.601, 1.98], [7.823, 9.75, 6.873], [4.647, 4.089, 4.76], [5.944, 3.727, 7.81], [1.751, 4.291, 3.025]], "Zn": [[9.702, 4.728, 0.586], [5.327, 0.773, 6.426], [2.65, 2.421, 6.645], [6.611, 6.444, 5.272], [9.1, 4.522, 3.653], [0.795, 9.658, 7.106], [0.52, 4.89, 6.158], [0.374, 1.998, 4.902]]}}, "run_times": ["melt and quench on the learned potential PET-MAD-S 1.6 (with VASP's single points, to correct its pressure), 6 runs (97 to 102 atoms): 2,565 to 4,759 s each on 16 vCPUs (AMD EPYC, Intel Xeon).", "r²SCAN+rVV10 relaxation in VASP, 6 runs (97 to 102 atoms): 847 to 1,534 s each on 16 vCPUs (AMD EPYC, Intel Xeon).", "r²SCAN response to a field in VASP, 4 runs (97 to 102 atoms): 1,519 to 3,934 s each on 16 vCPUs (AMD EPYC, Intel Xeon).", "r²SCAN+rVV10 force constants in VASP, 4 runs (97 to 102 atoms): 1,594 to 2,185 s each on 16 vCPUs (AMD EPYC, Intel Xeon).", "r²SCAN+rVV10 elastic constants in VASP, 6 runs (97 to 102 atoms): 2,122 to 3,399 s each on 16 vCPUs (AMD EPYC, Intel Xeon).", "HSE06 levels in VASP, 4 runs (97 to 102 atoms): 253 to 373 s each on 16 vCPUs (AMD EPYC, Intel Xeon).", "r²SCAN optical spectrum in VASP, 4 runs (97 to 102 atoms): 1,649 to 2,184 s each on 16 vCPUs (AMD EPYC, Intel Xeon)."]}